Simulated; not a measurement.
{"formula": "Sr2PdNpO6", "space_group": "C2/m", "property": "relaxed structure and formation energy", "method": {"name": "r²SCAN", "program": "dft", "known_error": "On compounds of Pa to Cm in our tests, with or without rVV10, it missed over 50 measured formation enthalpies by 0.07 to 0.08 eV per atom and 147 volumes by 2.2% on average."}, "notes": ["A learned potential took the relaxation's first steps, and DFT finished it. No distortion of lower symmetry was looked for, except any that an order of spins or orbitals brings, so the crystal may be unstable against one.", "The values with spin–orbit coupling rest on a further run, with no atom moved and the spins started along c. All the others leave it out. With Pa to Cm we haven't tested the coupling's effect on the formation energy against measurement, and it can differ much between functionals and between programs.", "The hull is built from a list of measured and predicted phases of these elements, in the same method. Most of those were relaxed by a learned potential and then loosely by DFT, which in a few left the potential's cell as it was.", "In our tests the cohesive energies of 22 transition metals missed by 0.4 eV per atom on average, and a compound carries its elements' errors in proportion.", "In our tests the cohesive energies of Th to Cm missed by up to 1 eV per atom.", "A label such as O1 counts that element's sites, in the structure's order.", "Our list of phases has no other structure of this formula, so none was compared.", "A partly filled 5f shell has several states in r²SCAN, and a calculation can end in one that is up to 0.1 eV per atom above the lowest, with another gap and another ranking of the magnetic orders.", "The moments on neptunium are the spins alone, without the orbital moment, which opposes the spin and is usually as large or larger. The real moments on neptunium, and their order, may be quite different, or they may vanish.", "Neptunium has no stable isotope, so this crystal is radioactive.", "Its gap is called direct or indirect in the zone of the magnetic cell, which is twice as large as the crystal's primitive cell and folds its bands. r²SCAN puts the filled 5f levels of neptunium too high and the empty ones too low, so the real gap may be much wider than r²SCAN's, as it was by 1.5 to 2 eV in our tests of three dioxides.", "r²SCAN can choose the wrong magnetic order, or give one to a crystal that really has none."], "structure": {"cell": {"a": 11.033, "b": 5.623, "c": 5.326, "beta": 114.88}, "sites": [["Sr", "4i", 0.238, 0, 0.7094], ["Pd", "2a", 0, 0, 0], ["Np", "2d", 0, 0.5, 0.5], ["O", "4i", 0.317, 0, 0.2114], ["O", "8j", 0.0732, 0.2423, 0.3062]], "relaxed_in": "r²SCAN", "before_relaxation": {"source": "a calculated one from the Alexandria database", "space_group": "C2/m", "cell": {"a": 11.207, "b": 5.664, "c": 5.424, "beta": 115.91}, "sites": [["Sr", "4i", 0.2409, 0, 0.7103], ["Pd", "2a", 0, 0, 0], ["Np", "2d", 0, 0.5, 0.5], ["O", "4i", 0.317, 0, 0.207], ["O", "8j", 0.0727, 0.2432, 0.3092]]}}, "values": {"formation_energy_eV_per_atom": -2.699, "energy_above_hull_meV_per_atom": 57, "cohesive_energy_eV_per_atom": 5.61, "band_gap_eV": 1.18, "gap_is_direct": true, "least_direct_gap_eV": 1.18, "density_g_per_cm3": 6.81, "volume_Å3_per_atom": 14.99, "magnetic_order": "antiferromagnetic", "kind_of_order_is_decided_in_this_method": true, "net_moment_μB_per_formula_unit": 0.0, "formation_energy_with_spin_orbit_eV_per_atom": -2.728, "band_gap_with_spin_orbit_eV": 1.17, "dimensions_of_bonding": 3, "is_polar": false, "nearest_neighbours_Å": {"Np–O": 1.96, "Pd–O": 2.01, "Sr–O": 2.44}, "neighbours": {"Sr": "7 O (5 at 2.44 to 2.57 and 2 at 2.94 Å) [1 more O at 3.12 Å]", "Pd": "4 O at 2.01 Å [PdO₄ square, angles 85 to 95°]", "Np": "6 O (2 at 1.96 and 4 at 2.13 Å) [NpO₆ octahedron, angles 85 to 95°]", "O1": "1 Np at 1.96 Å and 3 Sr (1 at 2.44 and 2 at 2.94 Å)", "O2": "1 Pd at 2.01 Å, 1 Np at 2.13 Å and 2 Sr at 2.55 and 2.57 Å"}, "shortest_distances_of_other_pairs_Å": {"Sr–Np": 3.51, "Sr–Pd": 3.57, "Sr–Sr": 3.67, "Pd–Np": 3.87}, "lowest_mixture_of_other_formulas": [{"formula": "Sr2NpO5", "space_group": "P2_1/c", "share_of_atoms": 0.533, "formation_energy_eV_per_atom": -3.284, "structure_is_by_analogy": true}, {"formula": "SrPd3O4", "space_group": "Pm-3n", "share_of_atoms": 0.267, "formation_energy_eV_per_atom": -1.309, "structure_is_from": "the Materials Project"}, {"formula": "SrNpO4", "space_group": "Pbcm", "share_of_atoms": 0.2, "formation_energy_eV_per_atom": -3.276, "structure_is_by_analogy": true}], "energy_above_that_mixture_meV_per_atom": 57}, "notes_on_the_results": {"notes": ["Through its 7 O, Sr shares edges with 4 Sr, 1 Pd and 3 Np, and corners with 2 Sr, 2 Pd and 1 Np. Through its 4 O, Pd shares edges with 2 Sr, and corners with 4 Sr and 4 Np. Through its 6 O, Np shares edges with 6 Sr, and corners with 2 Sr and 4 Pd.", "The formation energy is relative to fcc Sr (ferromagnetic in r²SCAN, unlike the real metal; the moments lower that metal by about 8 meV per Sr atom), fcc Pd (ferromagnetic in r²SCAN, unlike the real metal; the moments lower that metal by about 10 meV per Pd atom), α-Np and O₂ molecules."]}, "run_times": {"relaxation_and_ground_state": ["The learned potential PET-OMat, first guess at the structure, which DFT may not use (10 atoms): 7 s on 4 vCPUs (AMD EPYC).", "r²SCAN single point, 9 runs: from 14 s (10 atoms, 60 k-points, light settings) to 41 s (20 atoms, 30 k-points, spin-polarised, light settings) on 4 vCPUs, summing to 4.0 min.", "r²SCAN single point, 11 runs (spin-polarised): from 12 s (20 atoms, 36 k-points, light settings) to 84 s (20 atoms, 128 k-points) on 16 vCPUs, summing to 7.2 min.", "r²SCAN relaxation (10 atoms, 60 k-points, spin-polarised, 8 steps): 34 s on 16 vCPUs (Intel Xeon).", "r²SCAN single point with band energies, 3 runs (20 atoms, spin-polarised): from 22 s (24 k-points, bands at 11 k-points) to 90 s (128 k-points, bands at 100 k-points) on 16 vCPUs (Intel Xeon), summing to 3.2 min.", "r²SCAN+SOC single point with band energies (20 atoms, 24 k-points, bands at 11 k-points): 3.0 min on 16 vCPUs (Intel Xeon).", "Together these used 4.0 vCPU-hours."]}}